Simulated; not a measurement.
{"formula": "C3H2Cl3N3", "space_group": "P2_1/c", "property": "band gap", "method": {"name": "HSE06, without phonons or spin–orbit coupling, but for the values that name the coupling", "program": "dft", "known_error": "In our tests on crystals of molecules or rare-gas atoms, HSE06's gap was 2 to 4.6 eV narrower than our G₀W₀'s and 3.8 narrower than one measured band gap, though 0.3 above one edge of absorption."}, "notes": ["HSE06's band edges were sought on its k-mesh, at points where the ground state's bands lie at or near their edges, and where its own levels pointed to a narrower gap. So a place that symmetry doesn't fix is usually taken from those bands, and is only rough.", "Coordinates of k are in the reciprocal axes of the conventional cell."], "values": {"band_gap_eV": 4.65, "gap_type": "indirect, but nearly direct", "valence_top_at": "near k = (0, 0.47, 0)", "conduction_bottom_at": "near k = (0, 0.27, 0)", "least_direct_gap_eV": 4.67, "least_direct_gap_at": "near k = (0, 0.35, 0)", "band_gap_with_spin_orbit_eV": 4.65}, "structure": {"cell": {"a": 5.442, "b": 6.612, "c": 18.139, "beta": 101.03}, "sites": [["C", "4e", 0.0233, 0.2123, 0.3996], ["C", "4e", 0.1915, 0.6904, 0.6567], ["C", "4e", 0.1992, 0.5973, 0.9373], ["H", "4e", 0.1697, 0.0148, 0.938], ["H", "4e", 0.3503, 0.2229, 0.9722], ["N", "4e", 0.0283, 0.0145, 0.3975], ["N", "4e", 0.1871, 0.1678, 0.9404], ["N", "4e", 0.3343, 0.7195, 0.9695], ["Cl", "4e", 0.069, 0.6428, 0.7396], ["Cl", "4e", 0.2882, 0.0422, 0.1224], ["Cl", "4e", 0.4495, 0.6446, 0.1786]], "relaxed_in": "r²SCAN+rVV10", "starting_structure": "a measured one from the Crystallography Open Database"}, "ground_state": {"method": "r²SCAN+rVV10", "program": "dft", "energy_above_hull_meV_per_atom": 220, "band_gap_eV": 3.72, "magnetic_order": "none"}, "notes_on_the_results": {"notes": ["At their nearest, the two edges' k-points lie 0.19 Å⁻¹ apart.", "Spin–orbit coupling doesn't change the gap in r²SCAN on this structure, and so is taken not to change HSE06's."]}, "run_times": {"this_property": ["HSE06 single point with band energies (44 atoms, 12 k-points, bands at 9 k-points): 33 s on 16 vCPUs (AMD EPYC).", "r²SCAN single point (44 atoms, 16 k-points): 17 s on 4 vCPUs (AMD EPYC).", "r²SCAN single point (44 atoms, 70 k-points): 8 s on 16 vCPUs (AMD EPYC).", "r²SCAN single point with band energies, 3 runs (44 atoms, 16 k-points): from 9 s (bands at 9 k-points) to 13 s (bands at 25 k-points) on 16 vCPUs (AMD EPYC), summing to 35 s.", "r²SCAN+SOC single point with band energies (44 atoms, 16 k-points, with a search for the band edges over many further k-points): 25 s on 16 vCPUs (AMD EPYC).", "Together these used 28 vCPU-minutes.", "Of these, the runs added for a study of the band edges with spin–orbit coupling (methods run: r²SCAN, r²SCAN+SOC) used 19 vCPU-minutes.", "A calculation may also rest on runs that weren't added for it."]}}